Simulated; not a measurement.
{"formula": "Pt9GaAl2", "space_group": "P4/mmm", "property": "plasma frequency and Fermi velocity", "method": {"name": "r²SCAN", "program": "The DFT code and BoltzTraP2 26.3.1", "known_error": "In our tests on 28 metals, its plasma frequencies missed the measured ones by 13% in the median and were mostly too high, most of all in the magnets Fe and FeSn, at 1.7 and 2.6 times the measured."}, "notes": ["BoltzTraP2 interpolated the bands from 760 irreducible k-points. The sums over the Fermi surface are at 300 K, without spin–orbit coupling. The plasma frequency is Drude's, unscreened. All electrons are taken to have one mean free path λ, which isn't calculated. Correlations that make electrons heavier are left out."], "structure": {"cell": {"a": 3.895, "c": 11.69}, "sites": [["Pt", "1a", 0, 0, 0], ["Pt", "2e", 0, 0.5, 0.5], ["Pt", "2g", 0, 0, 0.3343], ["Pt", "4i", 0, 0.5, 0.1691], ["Ga", "1c", 0.5, 0.5, 0], ["Al", "2h", 0.5, 0.5, 0.3327]], "relaxed_in": "r²SCAN", "starting_structure": "a calculated one from the Alexandria database"}, "values": {"plasma_frequency_eV": 4.13, "rms_fermi_velocity_1e5_m_per_s": 3.76, "resistivity_times_mean_free_path_1e-16_ohm_m2": 11.6, "lowest_plasma_frequency_eV": 3.74, "highest_plasma_frequency_eV": 4.31, "resistivity_times_mean_free_path_along_best_axis_1e-16_ohm_m2": 10.8, "resistivity_times_mean_free_path_along_worst_axis_1e-16_ohm_m2": 13.4}, "ground_state": {"method": "r²SCAN", "program": "dft", "energy_above_hull_meV_per_atom": 16, "magnetic_order": "none"}, "notes_on_the_results": {"notes": ["The plasma frequency is 4.31 eV in the ab plane and 3.74 along c, with a root mean square of 4.13. On their own k-mesh, these sums have 0.68 states per eV and atom at the Fermi level.", "The resistivity times λ is 10.8 × 10⁻¹⁶ Ω m² in the ab plane and 13.4 along c, with a harmonic mean of 11.6."]}, "run_times": {"this_property": ["r²SCAN single point with band energies (12 atoms, 256 k-points, bands at 56 k-points): 22 s on 4 vCPUs (AMD EPYC).", "r²SCAN single point with band energies, 6 runs (12 atoms, 256 k-points): from 11 s (bands at 126 k-points) to 25 s (bands at 760 k-points) on 16 vCPUs (AMD EPYC), summing to 1.8 min.", "BoltzTraP2, band interpolation and Boltzmann transport, 4 runs (12 atoms, 9 bands): from 3 s (56 irreducible k-points) to 7 s (760 irreducible k-points) on 4 vCPUs (Intel Xeon), summing to 18 s.", "Together these used 32 vCPU-minutes."]}}